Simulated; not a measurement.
{"kind": "a ferroelectric domain wall's energy and its barrier to moving", "material": "Hf₀.₅Zr₀.₅O₂ (ordered, in planes that alternate along c)", "phase": "the polar orthorhombic phase (Pca2₁), with its long axis a, its polar and spacer layers of oxygen stacked along b, and its polar axis c. Its non-polar parent is taken as the cubic fluorite", "condition": "a bulk crystal strained across its polar axis, by +1% in both directions, with c relaxed, as in a film", "wall": "180° wall on (010), with the tetragonal pattern kept and the polar layers in register", "domains": "B is A under the operation (−a,b,−c) about a cation's site of the cubic fluorite. The tetragonal pattern is the oxygen columns' alternating shift along a.", "route": "As the wall moves, each oxygen stays within its own tetrahedron of cations.", "method": "Plane-wave PAW DFT at 0 K, with no applied field and no zero-point energy, in our DFT code, whose builds are named with the runs below. The main method is r²SCAN+rVV10, on whose forces the structures were relaxed. The periodic cell has 132 sites and two walls, and is 56 Å long. Its first two vectors are the single domain's, and its third was free, under that domain's own stress, so that the energies are enthalpies. The two domains were joined at a plane and relaxed, from 1 start. The learned potential PET-MAD then relaxed 15 shaken or shifted copies of one wall, and DFT tried 1 of the other forms that it found. The step is a climbing elastic band of 7 images, on which one wall moves by 5.09 Å to its next like place, everywhere at once. PET-MAD relaxed 4 starting paths, and DFT 1 of them, with steps that the potential proposed. For those starts and steps, a rough term for long-range electric fields was added to the potential. All that was done again in r²SCAN and PBEsol, each from its own relaxed crystal. The values in LDA and HSE06 are single points on the main method's structures, stretched to each one's own lattice, which tend to agree better than separate relaxations would. At this wall the LDA can favour the form halfway through a step, where it usually has no point. So its barriers, which count from a band's ends, can lie far under its highest climbs, as they did by 21 to 69% in three alloys that are rich in Zr. Our DFT code's energies are on a 4×4×1 k-mesh through Γ, where the relaxations had it shifted, at a cutoff of 540 eV (510 in HSE06). Its search for lower electronic states was on for each of those points, which were closed shells, without spin. A real wall moves far more easily, by small nuclei and with the help of heat.", "numerical_checks": "In a few early wurtzites and PbTiO₃, VASP's wall energies and barriers on the same structures lay within 3% of these. In 19 walls a search three times as wide changed no energy by over 0.1%, and lowered no barrier by over 3.4 mJ/m² (7%). In short cells of 17 wurtzites and PbTiO₃ the RPA's wall energies lay 3 to 14% over r²SCAN's, and its barriers within 9%. In AgI, CuI and CuBr its energies were 25 to 290% higher, and its barriers up to 41%. In nine fluorites its energies lay within 3%, but for the Pbca wall's, which were about 10 mJ/m² (35 to 71%) lower, and its barriers were up to 54% higher. In longer cells GaN's values moved by under 1%, and the energy and barrier of PbTiO₃'s 90° wall by 1.5 and 11%.", "series": ["The 180° wall on (010), with the tetragonal pattern kept and the polar layers in register, moving so that each oxygen stays within its own tetrahedron of cations, in bulk Hf₀.₅Zr₀.₅O₂ (ordered, in planes that alternate along c) that is strained across its polar axis, changing the biaxial strain"], "lab_check": "No measured wall energy, barrier or binding energy was found for HfO₂ or ZrO₂, so these values are unchecked. Of the first twelve 180° walls calculated in Hf₀.₅Zr₀.₅O₂, the main method's lowest is the one that is locally Pbca, which is the one that has been imaged (PMC8814215). That is a weak test, since earlier calculations agree. A preprint's line scans find more La at two of HfO₂'s walls than in the domains (arXiv:2603.15041), and our mark, set beforehand, was that La paired with a vacancy binds by over 0.05 eV at more than half of the walls. It does so at four of the six that were calculated, one of them by only 0.07 eV, and the other two give no binding, since the vacancy hops. That too is weak, as it tests only a sign, and our rule for telling a hop was settled after those runs.", "wall_energy_mJ_per_m2": {"r²SCAN+rVV10": 322.6, "r²SCAN": 289.6, "PBEsol": 309.0, "LDA": 357.9, "HSE06": 281.8}, "barrier_to_one_step_mJ_per_m2": {"r²SCAN+rVV10": 56.3, "r²SCAN": 61.8, "PBEsol": 54.1, "LDA": 43.2, "HSE06": 60.7}, "agreement": "The methods agree on the sign of the wall's energy, and span 21% of the largest value. The methods agree on the sign of the barrier, and span 30% of the largest value.", "frame": "The wall lies in the xy plane, with the domain A above it and B below, and a step moves it upwards, so that B grows. From the non-polar parent, A's cations are shifted against its anions towards +x, and B's towards −x, and at a 90° wall both towards +z as well. A row is a line of atoms along x.", "in_r²SCAN+rVV10": {"single_domain": {"lattice_Å": {"a": 5.303, "b": 5.089, "c": 5.032}, "tensile_stress_GPa": {"a": 4.4, "b": 4.6, "c": 0.0}, "change_of_polarisation_as_the_wall_passes_by_Berry_phases_µC_per_cm2": 100.6}, "expansion_across_the_wall_pm": 9, "offset_of_A's_cation_lattice_from_B's_along_x_and_y_pm": [-2, -9], "rows_across_the_wall": {"columns": "element, height above the wall (Å), shift along x (Å) from the middle of its four cations in the cubic parent", "rows": ["O -7.6 0.538", "O -7.6 0.545", "O -5.1 0.005", "O -5.1 0.009", "O -2.5 0.407", "O -2.5 0.467", "O 0.0 0.000", "O 0.0 0.000", "O 2.6 -0.408", "O 2.6 -0.467", "O 5.1 -0.005", "O 5.1 -0.009", "O 7.6 -0.539", "O 7.6 -0.545"]}, "bonds_and_charges": {"about": "An ion's neighbours are the counter-ions within 1.27 times the mean of its three shortest bonds.", "in_a_domain": {"O": {"least_and_most_Bader_charge": [-1.36, -1.34]}, "Hf": {"ions_by_number_of_neighbours": {"7": 2}, "shortest_mean_longest_bond_Å": [2.041, 2.154, 2.265], "least_and_most_Bader_charge": [2.73, 2.73]}, "Zr": {"ions_by_number_of_neighbours": {"7": 2}, "shortest_mean_longest_bond_Å": [2.04, 2.169, 2.274], "least_and_most_Bader_charge": [2.69, 2.69]}}, "within_2.9_Å_of_the_wall": {"O": {"least_and_most_Bader_charge": [-1.37, -1.33]}, "Hf": {"ions_by_number_of_neighbours": {"7": 2}, "shortest_mean_longest_bond_Å": [2.041, 2.165, 2.363], "least_and_most_Bader_charge": [2.74, 2.74]}, "Zr": {"ions_by_number_of_neighbours": {"7": 2}, "shortest_mean_longest_bond_Å": [2.026, 2.196, 2.504], "least_and_most_Bader_charge": [2.69, 2.69]}}, "the_same_at_the_top_of_the_step": {"Hf": {"ions_by_number_of_neighbours": {"8": 2}, "shortest_mean_longest_bond_Å": [2.037, 2.242, 2.6], "least_and_most_Bader_charge": [2.73, 2.73]}, "Zr": {"ions_by_number_of_neighbours": {"8": 2}, "shortest_mean_longest_bond_Å": [2.035, 2.25, 2.604], "least_and_most_Bader_charge": [2.69, 2.7]}, "O": {"least_and_most_Bader_charge": [-1.37, -1.34]}}}, "step": {"wall's_area_in_the_cell_Å2": 26.7, "images'_energies_meV": [0, 23, 69, 93, 92, 94, 72, 24, 0], "share_of_the_step's_dipole_by_formal_charges": [0.0, 0.1, 0.24, 0.41, 0.48, 0.6, 0.76, 0.9, 1.0], "furthest_move": "O, by 1.12 Å", "order": "The cell's 2 moving rows go together.", "field_that_would_tilt_every_image_below_the_start_to_first_order_MV_per_cm": 3.4}}, "in_r²SCAN": {"lattice_Å": {"a": 5.318, "b": 5.101, "c": 5.049}, "tensile_stress_GPa": {"a": 4.2, "b": 4.5, "c": 0.0}, "change_of_polarisation_as_the_wall_passes_by_Berry_phases_µC_per_cm2": 95.7}, "in_PBEsol": {"lattice_Å": {"a": 5.295, "b": 5.084, "c": 5.024}, "tensile_stress_GPa": {"a": 4.3, "b": 4.4, "c": 0.0}, "change_of_polarisation_as_the_wall_passes_by_Berry_phases_µC_per_cm2": 101.8}, "band_edges": {"about": "On the k-mesh, with the potentials lined up in the middles of the domains.", "r²SCAN+rVV10": {"gap_of_a_single_domain_eV": 4.495, "gap_of_the_cell_with_walls_eV": 4.379, "shifts_of_its_valence_and_conduction_edges_eV": [0.13, 0.02]}, "HSE06": {"gap_of_a_single_domain_eV": 5.605, "gap_of_the_cell_with_walls_eV": 5.501, "shifts_of_its_valence_and_conduction_edges_eV": [0.12, 0.02]}}, "structure_in_r²SCAN+rVV10": {"about": "The atoms within 5.5 Å of the plane where the domains were joined, in Å.", "cell": [[5.032, 0.0, 0.0], [0.0, 5.303, 0.0], [0.0, -0.001, 56.169]], "atoms": ["O 1.264 1.249 -5.289", "O 3.796 1.508 -5.291", "O 1.268 3.894 -4.957", "O 3.799 4.168 -4.959", "Hf -0.001 2.558 -3.938", "Zr 2.519 0.195 -3.915", "O 1.702 1.964 -2.868", "O 4.222 0.877 -2.818", "O 1.762 4.653 -2.264", "O 4.282 3.500 -2.311", "Hf 0.049 -0.055 -1.218", "Zr 2.620 2.773 -1.254", "O 1.243 1.131 0.041", "O 3.790 1.529 -0.033", "O 1.248 3.721 -0.020", "O 3.784 4.242 0.028", "Hf -0.050 2.715 1.226", "Zr 2.412 -0.113 1.261", "O 0.809 1.783 2.826", "O 3.329 0.696 2.876", "O 0.750 4.463 2.319", "O 3.270 3.310 2.272", "Hf 0.000 0.102 3.946", "Zr 2.514 2.465 3.923", "O 1.236 1.152 5.299", "O 3.768 1.411 5.297", "O 1.233 3.795 4.967", "O 3.764 4.070 4.965"]}, "run_times": ["r²SCAN+rVV10 relaxation of the unit cell in our DFT code, with starts or steps proposed by the learned potential PET-MAD, and its Berry phases, 2 runs (12 atoms): 55 to 118 s each on 8 vCPUs (AMD EPYC).", "r²SCAN+rVV10 relaxations and elastic bands of a clean wall in our DFT code, with starts or steps proposed by the learned potential PET-MAD and a rough term for long-range fields (132 atoms): 4,567 s on 16 vCPUs (AMD EPYC).", "r²SCAN+rVV10 single points in our DFT code, with a search for lower electronic states (132 atoms): 671 s on 16 vCPUs (AMD EPYC).", "LDA relaxation of the unit cell in our DFT code, with starts or steps proposed by the learned potential PET-MAD, and its Berry phases, 2 runs (12 atoms): 55 to 94 s each on 8 vCPUs (AMD EPYC).", "LDA single points in our DFT code, with a search for lower electronic states (132 atoms): 295 s on 16 vCPUs (AMD EPYC).", "HSE06 relaxation of the unit cell in our DFT code, with starts or steps proposed by the learned potential PET-MAD, 2 runs (12 atoms): 60 to 105 s each on 8 vCPUs (AMD EPYC).", "HSE06 single points in our DFT code, with a search for lower electronic states (132 atoms): 136 s on one H200.", "r²SCAN relaxation of the unit cell in our DFT code, with starts or steps proposed by the learned potential PET-MAD, and its Berry phases, 2 runs (12 atoms): 61 to 97 s each on 8 vCPUs (AMD EPYC).", "r²SCAN relaxations and elastic bands of a clean wall in our DFT code, with starts or steps proposed by the learned potential PET-MAD and a rough term for long-range fields (132 atoms): 4,342 s on 16 vCPUs (AMD EPYC).", "r²SCAN single points in our DFT code, with a search for lower electronic states (132 atoms): 1,055 s on 16 vCPUs (AMD EPYC).", "PBEsol relaxation of the unit cell in our DFT code, with starts or steps proposed by the learned potential PET-MAD, and its Berry phases, 2 runs (12 atoms): 62 to 91 s each on 8 vCPUs (AMD EPYC).", "PBEsol relaxations and elastic bands of a clean wall in our DFT code, with starts or steps proposed by the learned potential PET-MAD and a rough term for long-range fields (132 atoms): 4,053 s on 16 vCPUs (AMD EPYC).", "PBEsol single points in our DFT code, with a search for lower electronic states (132 atoms): 298 s on 16 vCPUs (AMD EPYC)."]}